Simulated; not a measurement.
{"formula": "MnFePt2", "space_group": "P4/mmm", "property": "electric field gradients and quadrupole couplings", "method": {"name": "r²SCAN", "program": "dft", "known_error": "These runs use the DFT code's usual PAW data, as the ground state did."}, "notes": ["The gradients are for atoms at rest. Vzz is the tensor's principal value of largest size. A coupling is the size of eQVzz/h, for the isotope's tabulated quadrupole moment Q (Stone, IAEA, INDC(NDS)-0833, 2021).", "Spin–orbit coupling is left out, which can move the gradients at and beside Pt. In our tests it moved some heavy elements' by next to nothing, and Bi's in Bi₂Se₃ by over half.", "We haven't compared a gradient at Pt with measurement, so the known error doesn't cover it.", "The remaining notes are on the crystal's structure and ground state.", "r²SCAN puts the magnetic metals Cr, Fe and Co too low in energy beside many of their compounds, so one that has been made can seem unstable, most of all where that element is among its competing phases.", "r²SCAN can give a metal moments that are too large, or that the real one lacks, and can choose the wrong order."], "caution": "Some of these results are doubtful; see the notes after them.", "structure": {"cell": {"a": 2.787, "c": 7.357}, "sites": [["Mn", "1a", 0, 0, 0], ["Fe", "1b", 0, 0, 0.5], ["Pt", "2h", 0.5, 0.5, 0.2543]], "relaxed_in": "r²SCAN", "starting_structure": "a calculated one from the Alexandria database"}, "values": {"sites": {"Mn": {"Vzz_1e21_V_per_m2": -1.96, "asymmetry": 0.0, "isotope": "55Mn", "quadrupole_coupling_size_MHz": 15.6, "highest_NQR_line_MHz": 4.68}, "Fe": {"Vzz_1e21_V_per_m2": 6.88, "asymmetry": 0.0}, "Pt": {"Vzz_1e21_V_per_m2": 12.1, "asymmetry": 0.09, "Vzz_axis": "along c"}}}, "ground_state": {"method": "r²SCAN", "program": "dft", "energy_above_hull_meV_per_atom": 15, "magnetic_order": "ferrimagnetic"}, "notes_on_the_results": {"notes": ["By Löwdin's projections in the DFT code, Pt's d orbitals hold 9.09 electrons, and dxy + dx²−y² − (dxz + dyz)/2 − dz² is −0.05, with z along the axis of Vzz. These counts move charge from anions to cations, so they compare only between sites with like neighbours, and to about 0.03 electron. A positive imbalance makes Vzz more positive, but uneven p orbitals, which aren't counted, often outweigh it.", "The gradient at Pt is what is left of large parts that cancel.", "At Mn and Fe, a coarser mesh of k-points may change the gradient by up to a quarter, or by 0.04 × 10²¹ V/m² where it is small.", "The gradients are those of the magnetic state, whose order, uneven filling of the orbitals or slight distortion can give a site a gradient or an asymmetry that the structure's symmetry forbids. Where it makes a site's atoms differ, the largest is given. Vzz runs from +0.33 to +6.88 at Fe. An NQR line leaves out the hyperfine field of that order, which would split it."]}, "run_times": {"this_property": ["r²SCAN single point with electric field gradients (16 atoms, 768 k-points, spin-polarised): 73 s on 16 vCPUs (Intel Xeon).", "r²SCAN single point with electric field gradients on a coarser k-mesh as a check (16 atoms, 392 k-points, spin-polarised): 2.6 min on 4 vCPUs (Intel Xeon).", "r²SCAN single point (16 atoms, 972 k-points, spin-polarised): 1.7 min on 16 vCPUs (AMD EPYC).", "Together these used 57 vCPU-minutes."]}}